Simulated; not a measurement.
{"formula": "BaGa2As2", "space_group": "P2_1/c", "property": "self-trapping of a carrier as a small polaron", "of": {"carrier": "hole"}, "method": {"name": "r²SCAN+rVV10 supercell at one k-point, searched from several distortions in PBEsol, with the carrier's self-interaction avoided by taking its energy from an orbital of the distorted, neutral cell and its forces from a run with a twentieth of it", "program": "VASP 6.6.1, with our DFT code for the permittivities", "known_error": "In 34 cases in oxides and halides, of which only three were free holes, it agreed with measurement on whether a carrier traps itself."}, "notes": ["Only a few of the crystal's bonds and sites were distorted, so a trap elsewhere isn't ruled out.", "The remaining notes are on the crystal's structure and ground state.", "The gap in r²SCAN+rVV10 is typically 20 to 30% too narrow, by our tests."], "caution": "The crystal's structure or ground state is in some doubt; see the notes after the results.", "values": {"trapping_energy_eV": 0.0}, "structure": {"cell": {"a": 7.475, "b": 9.888, "c": 7.627, "beta": 115.39}, "sites": [["Ba", "4e", 0.0867, 0.1009, 0.2808], ["Ga", "4e", 0.4378, 0.0137, 0.7593], ["Ga", "4e", 0.4446, 0.7101, 0.8691], ["As", "4e", 0.2351, 0.6805, 0.0488], ["As", "4e", 0.2881, 0.1106, 0.9695]], "relaxed_in": "r²SCAN+rVV10", "starting_structure": "a measured one from the Crystallography Open Database"}, "ground_state": {"method": "r²SCAN+rVV10", "program": "our DFT code", "energy_above_hull_meV_per_atom": 0, "magnetic_order": "none"}, "notes_on_the_results": {"notes": ["The supercell has 60 atoms, and its images lie 9.9 Å apart. In that cell, at one mean-value k-point, away from Γ, VASP relaxed five starting distortions with PBEsol, in which none bound the hole, and then the likeliest of them with r²SCAN+rVV10. In r²SCAN+rVV10, at that k-point, the undistorted cell's highest filled orbital is 53% on As, 40% on Ga and 8% on Ba, counting only what lies within spheres about the atoms.", "No self-trapped hole was found. From the likeliest starting structure it spread too far to count as localised in both functionals, even when the forces that it exerts on the atoms were artificially increased. So the trapping energy is given as 0. A large polaron, wider than the cell, isn't ruled out.", "A starting distortion around a single atom was calculated for As and Ga, and for no other element. A lower state may have been missed, since the starting structures covered one of the two sites of As.", "The remaining notes are on the crystal's structure and ground state.", "Learned potentials relaxed some other structures of this formula and put them higher, and DFT didn't calculate them, so one may still be lower."]}, "run_times": {"this_property": ["Our DFT code, r²SCAN single point, 2 runs (20 atoms): 14 s (3×3×3 k-mesh) and 37 s (90 k-points) on 4 vCPUs.", "Our DFT code, r²SCAN single point with band energies, 3 runs (20 atoms, 3×3×3 k-mesh): from 20 s (bands at 26 k-points) to 63 s (bands at 44 k-points) on 4 vCPUs, summing to 2.0 min.", "Our DFT code, r²SCAN single point with band energies, 2 runs (20 atoms, 3×3×3 k-mesh): 9 s (bands at 17 k-points) and 13 s (bands at 44 k-points) on 16 vCPUs (AMD EPYC).", "Our DFT code, r²SCAN DFPT Γ-point phonons, permittivity and Born charges with their ground state (20 atoms, 45 k-points, 144-point k-mesh for the density and further k-points of its own for the field's response): 14 s on one H100 GPU."]}}